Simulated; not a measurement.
{"formula": "Y2RuIrIn", "space_group": "Imm2", "property": "Bader charges", "method": {"name": "r²SCAN, with Bader's analysis of the density", "program": "our DFT code", "known_error": "In our tests on over 100 crystals, our DFT code's and VASP's mean charges of an element differed by 0.01 e in the median, and by about 0.3 e at most, in perchlorates, where our DFT code's match a calculation with all the electrons."}, "notes": ["A Bader charge is not an oxidation state: in a salt it's usually smaller, and in an alloy it also counts how the atoms share the space.", "Our own script averages the atoms' charges, and gives any maximum of the density on a bond between two like atoms of a non-metal or metalloid to those atoms.", "Electrons between the atoms, as in an electride, count as an atom's unless the density has a maximum there.", "The values leave out spin–orbit coupling."], "values": {"mean_charges_e": {"Y": 1.65, "Ru": -1.36, "Ir": -1.82, "In": -0.13}, "mean_basin_volumes_Å3": {"Y": 15.7, "Ru": 25.5, "Ir": 28.1, "In": 22.6}}, "structure": {"cell": {"a": 4.382, "b": 8.371, "c": 5.868}, "sites": [["Y", "4d", 0, 0.291, 0], ["Ru", "2a", 0, 0, 0.2928], ["Ir", "2a", 0, 0, 0.711], ["In", "2b", 0, 0.5, 0.506]], "relaxed_in": "r²SCAN", "starting_structure": "a calculated one from the Open Quantum Materials Database"}, "ground_state": {"method": "r²SCAN", "program": "our DFT code", "energy_above_hull_meV_per_atom": 9, "magnetic_order": "none"}, "run_times": {"this_property": ["Our DFT code, r²SCAN single point with Bader charges (5 atoms, 864 k-points): 33 s on 4 vCPUs (AMD EPYC)."]}}